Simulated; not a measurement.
{"formula": "Nb5Fe4Si4", "space_group": "I4/m", "property": "altermagnetism and spin splitting", "method": {"name": "r²SCAN", "program": "dft", "known_error": "Its classing of a given order agreed with a second analysis for all 137 antiferromagnets in our tests, so it is as sure as the calculated order and structure."}, "notes": ["These values belong to the calculated collinear order, which may well not be the real one, and another order would have others.", "The remaining notes are on the crystal's structure and ground state.", "r²SCAN puts the magnetic metals Cr, Fe and Co too low in energy beside many of their compounds, so one that has been made can seem unstable, most of all where that element is among its competing phases.", "r²SCAN can give a metal moments that are too large, or that the real one lacks, and can choose the wrong order."], "caution": "The crystal's structure or ground state is in some doubt; see the notes after the results.", "values": {"is_altermagnet": false, "largest_spin_moment_within_a_sphere_μB": 2.6, "best_other_order_less_best_altermagnet_meV_per_magnetic_atom": -270}, "structure": {"cell": {"a": 10.414, "c": 3.452}, "sites": [["Nb", "2a", 0, 0, 0], ["Nb", "8h", 0.3002, 0.3721, 0], ["Fe", "8h", 0.099, 0.5831, 0], ["Si", "8h", 0.0603, 0.2496, 0]], "relaxed_in": "r²SCAN", "starting_structure": "a guess, made by putting other elements into another crystal's structure, and relaxing or resizing it with learned potentials"}, "ground_state": {"method": "r²SCAN", "program": "dft", "energy_above_hull_meV_per_atom": 16, "magnetic_order": "antiferromagnetic", "kind_of_order_is_decided_in_this_method": false}, "notes_on_the_results": {"notes": ["In the calculated order, spins are parallel out to 4.38 Å, and opposed in all of the Fe–Fe pairs at 5.00 Å and in none at 5.52 Å. The real crystal's pattern can be another.", "It isn't an altermagnet, since a translation takes one spin's atoms to the other's, which makes the two spins' bands the same at every k-point. Of the orders that were searched, the best altermagnet lies 270 meV per Fe higher. That compares the best order of each sort on the structure and k-points of the search's rougher runs, and so leaves out what each gains by relaxing.", "The remaining notes are on the crystal's structure and ground state.", "The magnetic order is undecided, since the lowest states are too close to rank with confidence."]}}